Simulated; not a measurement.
{"formula": "K2Mg(H2P2O7)2·2H2O", "space_group": "P-1", "property": "Seebeck coefficient against doping and temperature", "of": {"carriers": "electrons"}, "method": {"name": "Boltzmann equation at a constant relaxation time, on r²SCAN's bands with spin–orbit coupling", "program": "The DFT code and BoltzTraP2 26.3.1", "known_error": "In our only tests with gaps over 1 eV in r²SCAN, on three oxides and TiCoSb, whose gaps reach 2.2 eV, it fell short of all 14 measured coefficients, typically by a third."}, "notes": ["BoltzTraP2 interpolated the bands from 175 k-points that symmetry leaves distinct, and misses further points near the edges by about 1 meV.", "Each mass is that of one parabolic band with as many electrons and the same conductivity or Seebeck coefficient.", "The values without an axis are for grains of all orientations side by side. In so low a symmetry the axes are the conductivity's principal ones, which are found anew at each doping and temperature.", "While one sign of carrier conducts, the coefficient depends on how the relaxation time changes with energy, and not on its length. The second set of values has scattering in proportion to the density of states, which in doped crystals missed measurements by more, nearly always falling short, and sometimes had the wrong sign.", "The highest power factor is sought among the dopings of 10¹⁷ to 10²¹ per cm³ that give the coefficient the carriers' own sign, and leave the Fermi level within 0.5 eV of the gap.", "Doping only moves the Fermi level in the static crystal's bands, which is crude at 10²¹ per cm³. Phonon drag and polarons are left out, and whether the crystal can be so doped or so heated isn't calculated.", "The remaining notes are on the crystal's structure and ground state.", "The gap in r²SCAN is typically 20 to 30% too narrow, by our tests."], "caution": "Some of these results are doubtful; see the notes after them.", "values": {"net_doping_per_cm3": [1e+18, 1e+19, 1e+20, 1e+21], "seebeck_coefficient_microvolt_per_K": {"300 K": [-411, -220, -72, null], "600 K": [-501, -305, -129, null], "900 K": [-554, -357, -172, null]}, "seebeck_coefficient_with_scattering_by_density_of_states_microvolt_per_K": {"300 K": [-362, -177, -48, null], "600 K": [-454, -260, -94, null], "900 K": [-506, -310, -130, null]}, "seebeck_coefficient_by_axis_microvolt_per_K": {"best conducting": {"300 K": [-411, -220, -72, null], "600 K": [-501, -305, -129, null], "900 K": [-554, -357, -172, null]}, "second": {"300 K": [-411, -220, -72, null], "600 K": [-501, -305, -129, null], "900 K": [-554, -358, -172, null]}, "third": {"300 K": [-411, -220, -72, null], "600 K": [-501, -305, -129, null], "900 K": [-554, -357, -172, null]}}, "conductivity_over_relaxation_time_1e18_per_ohm_m_s": {"300 K": [0.053, 0.53, 5.1, null], "600 K": [0.052, 0.52, 5.1, null], "900 K": [0.051, 0.51, 5.0, null]}, "conductivity_over_relaxation_time_by_axis_1e18_per_ohm_m_s": {"best conducting": {"300 K": [0.055, 0.55, 5.4, null], "600 K": [0.054, 0.54, 5.3, null], "900 K": [0.053, 0.53, 5.2, null]}, "second": {"300 K": [0.053, 0.52, 5.1, null], "600 K": [0.052, 0.51, 5.0, null], "900 K": [0.051, 0.5, 5.0, null]}, "third": {"300 K": [0.051, 0.5, 4.9, null], "600 K": [0.05, 0.5, 4.9, null], "900 K": [0.049, 0.49, 4.8, null]}}, "fermi_level_above_the_conduction_band_bottom_eV": {"300 K": [-0.06, 0.01, 0.14, null], "600 K": [-0.17, -0.05, 0.13, null], "900 K": [-0.31, -0.12, 0.1, null]}, "conductivity_mass_in_electron_masses": {"300 K": [0.53, 0.54, 0.55, null], "600 K": [0.54, 0.55, 0.56, null], "900 K": [0.56, 0.56, 0.57, null]}, "seebeck_mass_in_electron_masses": {"300 K": [0.53, 0.53, 0.53, null], "600 K": [0.53, 0.53, 0.53, null], "900 K": [0.53, 0.53, 0.54, null]}, "highest_power_factor_over_relaxation_time_1e10_W_per_m_K2_s": {"300 K": 3.0, "600 K": 8.5, "900 K": 15}, "doping_at_that_power_factor_per_cm3": {"300 K": 3e+19, "600 K": 1e+20, "900 K": 2e+20}, "seebeck_coefficient_at_that_power_factor_microvolt_per_K": {"300 K": -131, "600 K": -132, "900 K": -132}, "gap_of_these_bands_eV": 6.21}, "structure": {"cell": {"a": 6.829, "b": 7.374, "c": 7.58, "alpha": 80.6, "beta": 72.13, "gamma": 82.76}, "sites": [["K", "2i", 0.3832, 0.7593, 0.2063], ["Mg", "1a", 0, 0, 0], ["H", "2i", 0.118, 0.3119, 0.782], ["H", "2i", 0.1298, 0.1748, 0.6406], ["H", "2i", 0.2552, 0.4499, 0.0288], ["H", "2i", 0.4463, 0.2259, 0.4248], ["P", "2i", 0.1772, 0.2237, 0.2532], ["P", "2i", 0.2514, 0.6845, 0.7413], ["O", "2i", 0.056, 0.2047, 0.7668], ["O", "2i", 0.0642, 0.7269, 0.6483], ["O", "2i", 0.2005, 0.1032, 0.1053], ["O", "2i", 0.2372, 0.8215, 0.8712], ["O", "2i", 0.2477, 0.4852, 0.83], ["O", "2i", 0.2644, 0.1432, 0.4108], ["O", "2i", 0.2707, 0.4125, 0.1609], ["O", "2i", 0.4365, 0.7101, 0.5601]], "relaxed_in": "r²SCAN", "starting_structure": "a measured one from the Crystallography Open Database"}, "ground_state": {"method": "r²SCAN", "program": "dft", "energy_above_hull_meV_per_atom": 0, "magnetic_order": "none"}, "notes_on_the_results": {"notes": ["The bands have a gap of 6.21 eV, against a gap of 6.21 eV without spin–orbit coupling.", "Within 0.3 eV of their bottom, the conduction bands have minima at Γ (one valley).", "A null Seebeck coefficient at one doping is where the Fermi level would lie over 0.5 eV beyond the gap, which wasn't calculated."]}, "run_times": {"this_property": ["r²SCAN+SOC single point with band energies, 3 runs (31 atoms, 36 k-points): from 36 s (bands at 61 k-points) to 60 s (bands at 107 k-points) on 16 vCPUs (AMD EPYC), summing to 2.2 min.", "BoltzTraP2, band interpolation and Boltzmann transport (31 atoms, 15 bands, 175 irreducible k-points): 6 s on 4 vCPUs (Intel Xeon).", "BoltzTraP2, band interpolation and search for valleys (31 atoms, 15 bands, 175 irreducible k-points): 3 s on 4 vCPUs (Intel Xeon).", "Together these used 37 vCPU-minutes."]}}